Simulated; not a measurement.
{"formula": "Be3Al2Si6O18", "space_group": "P6/mcc", "property": "infrared spectrum", "method": {"name": "r²SCAN, from the harmonic vibrations at Γ and the Born charges", "program": "dft", "known_error": "In our tests of r²SCAN on 200 measured infrared and Raman lines of 41 crystals, half of the frequencies were within 1.6% and nine in ten within 7%, soft ones worst, but no intensity was compared with a measurement."}, "notes": ["By symmetry, the optical modes are 7A1g + 13E1g + 16E2g, seen in Raman spectra alone; 6A2u + 16E1u, seen in infrared spectra alone; and 5A1u + 9A2g + 7B1g + 9B1u + 6B2g + 8B2u + 12E2u, seen in neither.", "Only a few kinds of bond are examined in naming a mode's motion, so it may also stretch others.", "The lines are at their harmonic, transverse frequencies. Stability away from Γ wasn't calculated. Intensities are areas, averaged over directions and for a mole of the formula as it's written. A relative one has the largest as 100, and is null where symmetry forbids the line. Brackets give the direction of the field that is absorbed. Only the main shares of the kinetic energy are given.", "The remaining notes are on the crystal's structure and ground state.", "The gap in r²SCAN is typically 20 to 30% too narrow, by our tests."], "caution": "Some of these results are doubtful; see the notes after them.", "values": {"infrared_active_lines": 22, "strongest_line_cm-1": 1204, "its_intensity_km_per_mol": 4800, "total_intensity_km_per_mol": 24889, "highest_polar_longitudinal_frequency_cm-1": 1296, "lines": [{"frequency_cm-1": 131, "symmetry": "B1g", "relative_intensity": null, "raman_active": false, "kinetic_energy": "O 81%"}, {"frequency_cm-1": 141, "symmetry": "E1g", "relative_intensity": null, "raman_active": true, "kinetic_energy": "O 77%, Si 17%"}, {"frequency_cm-1": 145, "symmetry": "E2g", "relative_intensity": null, "raman_active": true, "kinetic_energy": "O 74%, Si 22%"}, {"frequency_cm-1": 146, "symmetry": "E1g", "relative_intensity": null, "raman_active": true, "kinetic_energy": "O 96%"}, {"frequency_cm-1": 147, "symmetry": "E2u", "relative_intensity": null, "raman_active": false, "kinetic_energy": "O 78%, Si 15%"}, {"frequency_cm-1": 169, "symmetry": "B1u", "relative_intensity": null, "raman_active": false, "kinetic_energy": "O 89%"}, {"frequency_cm-1": 184, "symmetry": "E2g", "relative_intensity": null, "raman_active": true, "kinetic_energy": "O 83%, Si 17%"}, {"frequency_cm-1": 187, "symmetry": "E1u (⊥ c)", "relative_intensity": 0, "raman_active": false, "kinetic_energy": "O 62%, Si 38%"}, {"frequency_cm-1": 188, "symmetry": "E2u", "relative_intensity": null, "raman_active": false, "kinetic_energy": "O 87%"}, {"frequency_cm-1": 194, "symmetry": "B2u", "relative_intensity": null, "raman_active": false, "kinetic_energy": "O 99%"}, {"frequency_cm-1": 195, "symmetry": "E1g", "relative_intensity": null, "raman_active": true, "kinetic_energy": "O 68%, Al 22%"}, {"frequency_cm-1": 207, "symmetry": "A2u (∥ c)", "relative_intensity": 1, "raman_active": false, "kinetic_energy": "O 95%"}, {"frequency_cm-1": 219, "symmetry": "B1g", "relative_intensity": null, "raman_active": false, "kinetic_energy": "O 69%"}, {"frequency_cm-1": 220, "symmetry": "B1u", "relative_intensity": null, "raman_active": false, "kinetic_energy": "O 64%, Si 26%"}, {"frequency_cm-1": 222, "symmetry": "A1u", "relative_intensity": null, "raman_active": false, "kinetic_energy": "O 90%"}, {"frequency_cm-1": 224, "symmetry": "B2g", "relative_intensity": null, "raman_active": false, "kinetic_energy": "O 99%"}, {"frequency_cm-1": 228, "symmetry": "E2u", "relative_intensity": null, "raman_active": false, "kinetic_energy": "O 91%"}, {"frequency_cm-1": 230, "symmetry": "A2g", "relative_intensity": null, "raman_active": false, "kinetic_energy": "Si 59%, O 33%"}, {"frequency_cm-1": 256, "symmetry": "E1g", "relative_intensity": null, "raman_active": true, "kinetic_energy": "O 78%"}, {"frequency_cm-1": 257, "symmetry": "E1u (⊥ c)", "relative_intensity": 3, "raman_active": false, "kinetic_energy": "O 66%, Al 16%"}, {"frequency_cm-1": 262, "symmetry": "E2u", "relative_intensity": null, "raman_active": false, "kinetic_energy": "O 89%"}, {"frequency_cm-1": 272, "symmetry": "A1g", "relative_intensity": null, "raman_active": true, "kinetic_energy": "Si 70%, O 30%"}, {"frequency_cm-1": 279, "symmetry": "B2g", "relative_intensity": null, "raman_active": false, "kinetic_energy": "O 92%"}, {"frequency_cm-1": 289, "symmetry": "E2g", "relative_intensity": null, "raman_active": true, "kinetic_energy": "O 72%"}, {"frequency_cm-1": 296, "symmetry": "A2g", "relative_intensity": null, "raman_active": false, "kinetic_energy": "O 72%, Si 21%"}, {"frequency_cm-1": 299, "symmetry": "E1g", "relative_intensity": null, "raman_active": true, "kinetic_energy": "O 68%, Si 19%"}, {"frequency_cm-1": 300, "symmetry": "B2u", "relative_intensity": null, "raman_active": false, "kinetic_energy": "O 68%, Si 32%"}, {"frequency_cm-1": 302, "symmetry": "B1g", "relative_intensity": null, "raman_active": false, "kinetic_energy": "O 64%"}, {"frequency_cm-1": 307, "symmetry": "B1u", "relative_intensity": null, "raman_active": false, "kinetic_energy": "Al 50%, O 37%"}, {"frequency_cm-1": 310, "symmetry": "E1u (⊥ c)", "relative_intensity": 0, "raman_active": false, "kinetic_energy": "O 76%, Si 22%"}, {"frequency_cm-1": 316, "symmetry": "E2g", "relative_intensity": null, "raman_active": true, "kinetic_energy": "O 87%"}, {"frequency_cm-1": 322, "symmetry": "A1u", "relative_intensity": null, "raman_active": false, "kinetic_energy": "O 83%, Si 17%"}, {"frequency_cm-1": 322, "symmetry": "A1g", "relative_intensity": null, "raman_active": true, "kinetic_energy": "O 82%, Si 18%"}, {"frequency_cm-1": 337, "symmetry": "A2g", "relative_intensity": null, "raman_active": false, "kinetic_energy": "O 74%, Al 22%"}, {"frequency_cm-1": 347, "symmetry": "E1u (⊥ c)", "relative_intensity": 1, "raman_active": false, "kinetic_energy": "O 98%"}, {"frequency_cm-1": 347, "symmetry": "E2u", "relative_intensity": null, "raman_active": false, "kinetic_energy": "Al 52%, O 36%"}, {"frequency_cm-1": 356, "symmetry": "E2g", "relative_intensity": null, "raman_active": true, "kinetic_energy": "O 51%, Si 29%"}, {"frequency_cm-1": 363, "symmetry": "A2u (∥ c)", "relative_intensity": 13, "raman_active": false, "kinetic_energy": "Al 71%, O 22%"}, {"frequency_cm-1": 379, "symmetry": "E1u (⊥ c)", "relative_intensity": 3, "raman_active": false, "kinetic_energy": "O 46%, Si 36%, Al 16%"}, {"frequency_cm-1": 383, "symmetry": "E1g", "relative_intensity": null, "raman_active": true, "kinetic_energy": "O 60%, Be 30%"}, {"frequency_cm-1": 388, "symmetry": "E1u (⊥ c)", "relative_intensity": 0, "raman_active": false, "kinetic_energy": "O 62%, Be 16%"}, {"frequency_cm-1": 392, "symmetry": "A1g", "relative_intensity": null, "raman_active": true, "kinetic_energy": "O 99%"}, {"frequency_cm-1": 396, "symmetry": "A2g", "relative_intensity": null, "raman_active": false, "kinetic_energy": "Al 53%, O 35%"}, {"frequency_cm-1": 418, "symmetry": "B2g", "relative_intensity": null, "raman_active": false, "kinetic_energy": "O 68%, Be 20%"}, {"frequency_cm-1": 422, "symmetry": "E2g", "relative_intensity": null, "raman_active": true, "kinetic_energy": "O 56%, Al 37%"}, {"frequency_cm-1": 423, "symmetry": "A2u (∥ c)", "relative_intensity": 21, "raman_active": false, "kinetic_energy": "O 69%, Be 18%"}, {"frequency_cm-1": 425, "symmetry": "E2u", "relative_intensity": null, "raman_active": false, "kinetic_energy": "O 55%, Si 24%"}, {"frequency_cm-1": 433, "symmetry": "B1g", "relative_intensity": null, "raman_active": false, "kinetic_energy": "Al 55%, Be 19%, O 17%"}, {"frequency_cm-1": 435, "symmetry": "B2u", "relative_intensity": null, "raman_active": false, "kinetic_energy": "O 75%, Si 15%"}, {"frequency_cm-1": 442, "symmetry": "E2g", "relative_intensity": null, "raman_active": true, "kinetic_energy": "O 60%, Si 35%"}, {"frequency_cm-1": 450, "symmetry": "E1g", "relative_intensity": null, "raman_active": true, "kinetic_energy": "O 48%, Al 30%, Si 19%"}, {"frequency_cm-1": 456, "symmetry": "B2u", "relative_intensity": null, "raman_active": false, "kinetic_energy": "O 56%, Si 31%"}, {"frequency_cm-1": 458, "symmetry": "E1g", "relative_intensity": null, "raman_active": true, "kinetic_energy": "O 84%"}, {"frequency_cm-1": 467, "symmetry": "B1u", "relative_intensity": null, "raman_active": false, "kinetic_energy": "O 47%, Al 36%, Si 15%"}, {"frequency_cm-1": 485, "symmetry": "E1u (⊥ c)", "relative_intensity": 66, "raman_active": false, "kinetic_energy": "O 64%, Si 18%, Al 16%"}, {"frequency_cm-1": 493, "symmetry": "B2g", "relative_intensity": null, "raman_active": false, "kinetic_energy": "Si 52%, O 48%"}, {"frequency_cm-1": 510, "symmetry": "B1g", "relative_intensity": null, "raman_active": false, "kinetic_energy": "O 95%"}, {"frequency_cm-1": 512, "symmetry": "B1u", "relative_intensity": null, "raman_active": false, "kinetic_energy": "O 65%, Be 25%"}, {"frequency_cm-1": 512, "symmetry": "E2u", "relative_intensity": null, "raman_active": false, "kinetic_energy": "O 72%, Si 26%"}, {"frequency_cm-1": 513, "symmetry": "E1u (⊥ c)", "relative_intensity": 34, "raman_active": false, "kinetic_energy": "O 67%, Al 18%"}, {"frequency_cm-1": 524, "symmetry": "A2g", "relative_intensity": null, "raman_active": false, "kinetic_energy": "O 48%, Be 34%, Si 18%"}, {"frequency_cm-1": 531, "symmetry": "E1g", "relative_intensity": null, "raman_active": true, "kinetic_energy": "O 50%, Si 29%, Al 17%"}, {"frequency_cm-1": 539, "symmetry": "A2u (∥ c)", "relative_intensity": 2, "raman_active": false, "kinetic_energy": "O 87%"}, {"frequency_cm-1": 543, "symmetry": "E2u", "relative_intensity": null, "raman_active": false, "kinetic_energy": "O 84%"}, {"frequency_cm-1": 562, "symmetry": "E2g", "relative_intensity": null, "raman_active": true, "kinetic_energy": "O 75%, Si 20%"}, {"frequency_cm-1": 563, "symmetry": "A1u", "relative_intensity": null, "raman_active": false, "kinetic_energy": "O 66%, Si 34%"}, {"frequency_cm-1": 583, "symmetry": "A2g", "relative_intensity": null, "raman_active": false, "kinetic_energy": "O 81%"}, {"frequency_cm-1": 585, "symmetry": "E2g", "relative_intensity": null, "raman_active": true, "kinetic_energy": "O 44%, Be 20%, Al 18%"}, {"frequency_cm-1": 591, "symmetry": "E1u (⊥ c)", "relative_intensity": 8, "raman_active": false, "kinetic_energy": "Be 42%, O 41%, Si 17%"}, {"frequency_cm-1": 596, "symmetry": "A1u", "relative_intensity": null, "raman_active": false, "kinetic_energy": "O 95%"}, {"frequency_cm-1": 606, "symmetry": "E2u", "relative_intensity": null, "raman_active": false, "kinetic_energy": "O 66%, Al 23%"}, {"frequency_cm-1": 625, "symmetry": "A1g", "relative_intensity": null, "raman_active": true, "kinetic_energy": "O 89%"}, {"frequency_cm-1": 641, "symmetry": "B1u", "relative_intensity": null, "raman_active": false, "kinetic_energy": "Be 57%, O 21%, Si 16%"}, {"frequency_cm-1": 652, "symmetry": "B1g", "relative_intensity": null, "raman_active": false, "kinetic_energy": "Be 64%, O 16%"}, {"frequency_cm-1": 653, "symmetry": "E1u (⊥ c)", "relative_intensity": 4, "raman_active": false, "kinetic_energy": "Si 58%, O 31%"}, {"frequency_cm-1": 672, "symmetry": "E1g", "relative_intensity": null, "raman_active": true, "kinetic_energy": "Be 63%, O 25%", "motion": "stretches Be–O"}, {"frequency_cm-1": 682, "symmetry": "E1u (⊥ c)", "relative_intensity": 23, "raman_active": false, "kinetic_energy": "Si 46%, Be 32%, O 20%"}, {"frequency_cm-1": 682, "symmetry": "A1g", "relative_intensity": null, "raman_active": true, "kinetic_energy": "Si 53%, O 47%"}, {"frequency_cm-1": 684, "symmetry": "E2g", "relative_intensity": null, "raman_active": true, "kinetic_energy": "Be 46%, O 32%", "motion": "stretches Be–O"}, {"frequency_cm-1": 696, "symmetry": "E2u", "relative_intensity": null, "raman_active": false, "kinetic_energy": "Be 73%", "motion": "stretches Be–O"}, {"frequency_cm-1": 740, "symmetry": "A2u (∥ c)", "relative_intensity": 35, "raman_active": false, "kinetic_energy": "Be 67%, O 17%", "motion": "stretches Be–O"}, {"frequency_cm-1": 746, "symmetry": "E2g", "relative_intensity": null, "raman_active": true, "kinetic_energy": "Si 69%, O 30%"}, {"frequency_cm-1": 747, "symmetry": "B2u", "relative_intensity": null, "raman_active": false, "kinetic_energy": "Si 74%, Be 24%"}, {"frequency_cm-1": 771, "symmetry": "E2g", "relative_intensity": null, "raman_active": true, "kinetic_energy": "Si 68%, O 21%"}, {"frequency_cm-1": 780, "symmetry": "E1g", "relative_intensity": null, "raman_active": true, "kinetic_energy": "Be 76%, O 15%", "motion": "stretches Be–O"}, {"frequency_cm-1": 794, "symmetry": "B2g", "relative_intensity": null, "raman_active": false, "kinetic_energy": "Be 73%, O 27%", "motion": "stretches Be–O"}, {"frequency_cm-1": 798, "symmetry": "B1u", "relative_intensity": null, "raman_active": false, "kinetic_energy": "Si 89%"}, {"frequency_cm-1": 814, "symmetry": "A2g", "relative_intensity": null, "raman_active": false, "kinetic_energy": "Si 41%, Be 39%"}, {"frequency_cm-1": 814, "symmetry": "E1u (⊥ c)", "relative_intensity": 38, "raman_active": false, "kinetic_energy": "Be 70%", "motion": "stretches Be–O"}, {"frequency_cm-1": 882, "symmetry": "B1u", "relative_intensity": null, "raman_active": false, "kinetic_energy": "O 81%, Si 16%", "motion": "stretches Si–O"}, {"frequency_cm-1": 883, "symmetry": "B2u", "relative_intensity": null, "raman_active": false, "kinetic_energy": "Be 45%, O 32%, Si 23%", "motion": "stretches Be–O"}, {"frequency_cm-1": 915, "symmetry": "E2g", "relative_intensity": null, "raman_active": true, "kinetic_energy": "O 69%, Si 27%", "motion": "stretches Si–O"}, {"frequency_cm-1": 919, "symmetry": "B1g", "relative_intensity": null, "raman_active": false, "kinetic_energy": "O 58%, Si 42%", "motion": "stretches Si–O"}, {"frequency_cm-1": 919, "symmetry": "E2u", "relative_intensity": null, "raman_active": false, "kinetic_energy": "O 59%, Si 41%", "motion": "stretches Si–O"}, {"frequency_cm-1": 921, "symmetry": "A2u (∥ c)", "relative_intensity": 93, "raman_active": false, "kinetic_energy": "O 57%, Si 43%", "motion": "stretches Si–O"}, {"frequency_cm-1": 923, "symmetry": "E1g", "relative_intensity": null, "raman_active": true, "kinetic_energy": "O 59%, Si 40%", "motion": "stretches Si–O"}, {"frequency_cm-1": 962, "symmetry": "E1u (⊥ c)", "relative_intensity": 63, "raman_active": false, "kinetic_energy": "O 64%, Si 31%", "motion": "stretches Si–O"}, {"frequency_cm-1": 1004, "symmetry": "E2g", "relative_intensity": null, "raman_active": true, "kinetic_energy": "O 83%, Si 17%", "motion": "stretches Si–O"}, {"frequency_cm-1": 1010, "symmetry": "B2u", "relative_intensity": null, "raman_active": false, "kinetic_energy": "O 88%", "motion": "stretches Si–O"}, {"frequency_cm-1": 1018, "symmetry": "E1g", "relative_intensity": null, "raman_active": true, "kinetic_energy": "O 71%, Si 27%", "motion": "stretches Si–O"}, {"frequency_cm-1": 1020, "symmetry": "E1u (⊥ c)", "relative_intensity": 6, "raman_active": false, "kinetic_energy": "O 77%, Si 23%", "motion": "stretches Si–O"}, {"frequency_cm-1": 1021, "symmetry": "A2g", "relative_intensity": null, "raman_active": false, "kinetic_energy": "O 66%, Si 18%", "motion": "stretches Si–O"}, {"frequency_cm-1": 1051, "symmetry": "E2u", "relative_intensity": null, "raman_active": false, "kinetic_energy": "O 70%, Si 29%", "motion": "stretches Si–O"}, {"frequency_cm-1": 1067, "symmetry": "A1g", "relative_intensity": null, "raman_active": true, "kinetic_energy": "O 75%, Si 25%", "motion": "stretches Si–O"}, {"frequency_cm-1": 1077, "symmetry": "B2g", "relative_intensity": null, "raman_active": false, "kinetic_energy": "O 67%, Si 28%", "motion": "stretches Si–O"}, {"frequency_cm-1": 1133, "symmetry": "A1u", "relative_intensity": null, "raman_active": false, "kinetic_energy": "O 67%, Si 33%", "motion": "stretches Si–O"}, {"frequency_cm-1": 1151, "symmetry": "A2g", "relative_intensity": null, "raman_active": false, "kinetic_energy": "O 78%, Si 22%", "motion": "stretches Si–O"}, {"frequency_cm-1": 1151, "symmetry": "A1g", "relative_intensity": null, "raman_active": true, "kinetic_energy": "O 78%, Si 22%", "motion": "stretches Si–O"}, {"frequency_cm-1": 1195, "symmetry": "E1u (⊥ c)", "relative_intensity": 2, "raman_active": false, "kinetic_energy": "O 80%, Si 20%", "motion": "stretches Si–O"}, {"frequency_cm-1": 1204, "symmetry": "E1u (⊥ c)", "relative_intensity": 100, "raman_active": false, "kinetic_energy": "O 78%, Si 20%", "motion": "stretches Si–O"}, {"frequency_cm-1": 1230, "symmetry": "B1u", "relative_intensity": null, "raman_active": false, "kinetic_energy": "O 87%", "motion": "stretches Si–O"}, {"frequency_cm-1": 1234, "symmetry": "E2g", "relative_intensity": null, "raman_active": true, "kinetic_energy": "O 83%, Si 16%", "motion": "stretches Si–O"}, {"frequency_cm-1": 1252, "symmetry": "E2g", "relative_intensity": null, "raman_active": true, "kinetic_energy": "O 80%, Si 19%", "motion": "stretches Si–O"}, {"frequency_cm-1": 1258, "symmetry": "B2u", "relative_intensity": null, "raman_active": false, "kinetic_energy": "O 80%, Si 16%", "motion": "stretches Si–O"}]}, "structure": {"cell": {"a": 9.215, "c": 9.212}, "sites": [["Be", "6f", 0.5, 0, 0.25], ["Al", "4c", "1/3", "2/3", 0.25], ["Si", "12l", 0.1157, 0.3881, 0], ["O", "12l", 0.0738, 0.7633, 0], ["O", "24m", 0.1453, 0.4991, 0.1454]], "relaxed_in": "r²SCAN", "starting_structure": "a measured one from the Crystallography Open Database"}, "ground_state": {"method": "r²SCAN", "program": "dft", "energy_above_hull_meV_per_atom": 0, "magnetic_order": "none"}, "notes_on_the_results": {"notes": ["The second strongest line, at 921 cm⁻¹, is 93% as strong as the strongest, so a small error could make them change places.", "The Born charges, as means over directions and each element's atoms, are 1.89 for Be, 3.03 for Al, 3.36 for Si and −1.77 for O. A line's dipole needn't follow from the mean Born charges, since their principal values run from 1.30 to 2.22 for Be and from −3.22 to −1.05 for O."]}, "run_times": {"this_property": ["r²SCAN DFPT Γ-point phonons, permittivity and Born charges with their ground state (58 atoms, 3×3×3 k-mesh, further k-points of its own for the field's response): 3.9 min on 16 vCPUs (Intel Xeon)."]}}